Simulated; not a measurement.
{"formula": "GeSe", "space_group": "R-3m", "property": "Bader charges", "method": {"name": "r²SCAN+rVV10, with Bader's analysis of the density", "program": "our DFT code", "known_error": "In our tests on over 100 crystals, our DFT code's and VASP's mean charges of an element differed by 0.01 e in the median, and by about 0.3 e at most, in perchlorates, where our DFT code's match a calculation with all the electrons."}, "notes": ["A Bader charge is not an oxidation state: in a salt it's usually smaller, and in an alloy it also counts how the atoms share the space.", "Our own script averages the atoms' charges, and gives any maximum of the density on a bond between two like atoms of a non-metal or metalloid to those atoms."], "caution": "The crystal's structure or ground state is in some doubt; see the notes after the results.", "structure": {"cell": {"a": 3.757, "c": 23.292}, "sites": [["Ge", "6c", 0, 0, 0.1252], ["Se", "6c", 0, 0, 0.4012]], "relaxed_in": "r²SCAN+rVV10", "starting_structure": "a calculated one from the Alexandria database"}, "values": {"mean_charges_e": {"Ge": 0.57, "Se": -0.57}, "mean_basin_volumes_Å3": {"Ge": 17.4, "Se": 30.1}}, "ground_state": {"method": "r²SCAN+rVV10", "program": "our DFT code", "energy_above_hull_meV_per_atom": 0, "magnetic_order": "none"}, "notes_on_the_results": {"notes": ["The remaining notes are on the crystal's structure and ground state.", "In r²SCAN+rVV10, a gap as narrow as this crystal's is often half the real one, or less."]}, "run_times": {"this_property": ["Our DFT code, r²SCAN+rVV10 single point with Bader charges (4 atoms, 400 k-points): 7 s on 4 vCPUs (AMD EPYC)."]}}